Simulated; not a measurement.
{"series": "Knocking O, kicked with any ligands of its own, off bare TiN(100), along the normal, after a modification (8 in the cell, or 11.2 per nm²)", "what_changes": "the modifier, and with it the site", "about": "These values are gathered from the members' own records, and the series may have further members that aren't given here. A pair of members is compared in the methods that have both. The methods disagree on it if two put it in opposite orders, each by more than any stated margin, and it's otherwise too close to tell if one is within that margin. Signs are counted likewise. A percentage is null where the mean size is within the margin. Agreement between methods doesn't show that they're right.", "quantities": [{"quantity": "the least kick that takes it off, in eV", "methods_and_checks": ["Molecular dynamics in r²SCAN in VASP, on few k-points, with each threshold found to within 3%. Where surfaces are compared, each has one site, chosen for its few bonds to the host, and beside a foreign atom if any is. It needn't be the easiest site. A group's atoms all get the same velocity, and the threshold for a recoil of just one of them could be quite different. A sample was searched again in other functionals. Three thresholds in r²SCAN were checked against electron-beam damage. A threshold's largest part is the energy to free an atom, which was checked by 24 elements' cohesive energies, without zero-point or spin–orbit terms. In r²SCAN those are a mean of 0.36 eV (6%) off, and the differences between elements 0.51 eV (25%), of which 94% have the right sign. The three thresholds meet the marks that were set beforehand, and those differences miss theirs, of 20%. Neither check has a surface of this sort, so it's unchecked."], "members": [{"member": "N replaced by 2 O: O from atom 57, with 2 bonds to Ti", "r²SCAN": 11.0}, {"member": "N replaced by O: O from atom 58, with 4 bonds to Ti", "note": "Its own record lists doubts.", "r²SCAN": 9.07}, {"member": "added O: O from atom 69, with 2 bonds to Ti", "r²SCAN": 9.78}]}, {"quantity": "the frozen removal energy, in eV", "methods_and_checks": ["In VASP, on few k-points. The energy to take the kicked atoms far away with every atom frozen, theirs and the slab's, as single points on the r²SCAN structure. The slab and the free atoms are each neutral, and each the lowest that a few starting spins led to. The other methods start from r²SCAN's electronic states, and only rVV10 has long-range dispersion. Nothing relaxes, so it's more than a desorption energy. It can't be measured."], "members": [{"member": "N replaced by 2 O: O from atom 57, with 2 bonds to Ti", "r²SCAN": 9.18, "r²SCAN+rVV10": 9.27, "PBEsol": 9.61, "RPBE": 8.69}, {"member": "N replaced by O: O from atom 58, with 4 bonds to Ti", "note": "Its own record lists doubts.", "r²SCAN": 8.81, "r²SCAN+rVV10": 8.86, "PBEsol": 9.35, "RPBE": 8.3}, {"member": "added O: O from atom 69, with 2 bonds to Ti", "r²SCAN": 8.61, "r²SCAN+rVV10": 8.69, "PBEsol": 8.96, "RPBE": 8.03}], "agreement": {"margin": 0.1, "all methods": {"on_each_member's_sign": {"agree": 3, "disagree": 0}, "on_each_pair's_order": {"agree": 3, "disagree": 0}}, "r²SCAN+rVV10 against r²SCAN": {"on_each_member's_sign": {"agree": 3, "disagree": 0}, "on_each_pair's_order": {"agree": 3, "disagree": 0}, "mean_difference": 0.0733, "mean_absolute_difference_as_percent_of_the_mean_size": 0.8, "mean_absolute_difference_in_changes_between_members_as_percent_of_their_mean_size": 7.0}, "PBEsol against r²SCAN": {"on_each_member's_sign": {"agree": 3, "disagree": 0}, "on_each_pair's_order": {"agree": 3, "disagree": 0}, "mean_difference": 0.44, "mean_absolute_difference_as_percent_of_the_mean_size": 5.0, "mean_absolute_difference_in_changes_between_members_as_percent_of_their_mean_size": 33.3}, "RPBE against r²SCAN": {"on_each_member's_sign": {"agree": 3, "disagree": 0}, "on_each_pair's_order": {"agree": 3, "disagree": 0}, "mean_difference": -0.527, "mean_absolute_difference_as_percent_of_the_mean_size": 5.9, "mean_absolute_difference_in_changes_between_members_as_percent_of_their_mean_size": 15.8}}}]}